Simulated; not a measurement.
{"formula": "SrAu3", "space_group": "Pnma", "property": "electric field gradients and quadrupole couplings", "method": {"name": "r²SCAN", "program": "dft", "known_error": "These runs use's own PAW data, which differ from the ground state's."}, "notes": ["The gradients are for atoms at rest. Vzz is the tensor's principal value of largest size. A coupling is the size of eQVzz/h, for the isotope's tabulated quadrupole moment Q (Stone, IAEA, INDC(NDS)-0833, 2021). A site's number counts its element's sites in the structure's order.", "Spin–orbit coupling is left out, which can move the gradients at and beside Au. In our tests it moved some heavy elements' by next to nothing, and Bi's in Bi₂Se₃ by over half."], "caution": "Some of these results are doubtful; see the notes after them.", "structure": {"cell": {"a": 8.121, "b": 7.741, "c": 5.85}, "sites": [["Sr", "4c", 0.0335, 0.25, 0.1244], ["Au", "4c", 0.3769, 0.25, 0.8643], ["Au", "8d", 0.1749, 0.0574, 0.5865]], "relaxed_in": "r²SCAN", "starting_structure": "a calculated one from the Alexandria database"}, "values": {"sites": {"Sr": {"Vzz_1e21_V_per_m2": 3.64, "asymmetry": 0.75, "isotope": "87Sr", "quadrupole_coupling_size_MHz": 26.8, "highest_NQR_line_MHz": 4.26}, "Au1": {"Vzz_1e21_V_per_m2": 28.0, "asymmetry": 0.2, "Vzz_axis": "at 62° to its shortest bond (to Au)", "isotope": "197Au", "quadrupole_coupling_size_MHz": 370, "highest_NQR_line_MHz": 186}, "Au2": {"Vzz_1e21_V_per_m2": 23.0, "asymmetry": 0.73, "Vzz_axis": "at 86° to its shortest bond (to Au)", "isotope": "197Au", "quadrupole_coupling_size_MHz": 304, "highest_NQR_line_MHz": 165}}}, "ground_state": {"method": "r²SCAN", "program": "dft", "energy_above_hull_meV_per_atom": 29, "magnetic_order": "none"}, "notes_on_the_results": {"notes": ["By Löwdin's projections in the DFT code, Au1's d orbitals hold 9.71 electrons, and dxy + dx²−y² − (dxz + dyz)/2 − dz² is −0.01, with z along the axis of Vzz; Au2's d orbitals hold 9.74 electrons, and dxy + dx²−y² − (dxz + dyz)/2 − dz² is −0.01, with z along the axis of Vzz. These counts move charge from anions to cations, so they compare only between sites with like neighbours, and to about 0.03 electron. A positive imbalance makes Vzz more positive, but uneven p orbitals, which aren't counted, often outweigh it.", "The gradient at Au1 and Au2 is less sure than the known error says. Those of linear gold(I) were 11 to 38% too small, and those of square-planar gold(III) up to 1.9 mm/s off, most of all where the measured one is near zero.", "At Sr, a coarser mesh of k-points may change the gradient by up to a quarter, or by 0.04 × 10²¹ V/m² where it is small."]}, "run_times": {"this_property": ["r²SCAN single point with electric field gradients (16 atoms, 540 k-points): 77 s on 4 vCPUs (Intel Xeon).", "r²SCAN single point with electric field gradients on a coarser k-mesh as a check (16 atoms, 250 k-points): 36 s on 4 vCPUs (AMD EPYC).", "r²SCAN single point (16 atoms, 250 k-points): 26 s on 16 vCPUs (AMD EPYC).", "Together these used 14 vCPU-minutes."]}}